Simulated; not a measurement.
{"formula": "AgInTe2", "space_group": "I-42d", "property": "the electronic and static permittivities, Born charges and optical vibrations at Γ", "method": {"name": "the dielectric response, starting from the crystal as relaxed in PBE", "program": "our DFT code", "as_run": ["Our DFT code calculated the response to a field and the vibrations at Γ by perturbation theory in PBE, for the relaxed crystal. The k-mesh may be coarse for the vibrations. It wasn't refined further, since a small error in their forces would change the static permittivity by under 4%."], "in_general": "Perturbation theory gives the electronic permittivity and, except in most magnets, the Born charges. Where it can't take the ground state's functional, another stands in. Harmonic vibrations give the ions' part. Against measurements, r²SCAN's electronic permittivity was typically 5% off (HSE06's 2%), at worst 31% high or 66% low, and the top frequency 3%. Across 120 crystals, r²SCAN's static permittivity was typically 4% off below 20, and 21% above. Our DFT code gives the electrons' response and force constants. A repeat uses VASP. Our own scripts take slopes where runs give only forces or Berry phases, impose symmetry and sum rules, find the modes, and apply Gonze and Lee's formulas.", "caveats": ["In our tests r²SCAN's ε∞ was 7% above measurement in GaAs, but 29% in Cu₂O, whose band edge has d states."]}, "notes": ["Our DFT code calculated the response to a field and the vibrations at Γ by perturbation theory in PBE, for the relaxed crystal. The k-mesh may be coarse for the vibrations. It wasn't refined further, since a small error in their forces would change the static permittivity by under 4%."], "caution": "Some of these results are doubtful; see the notes after them.", "structure": {"cell": {"a": 6.569, "c": 12.997}, "sites": [["Ag", "4a", 0, 0, 0], ["In", "4b", 0, 0, 0.5], ["Te", "8d", 0.2445, 0.25, 0.125]], "relaxed_in": "PBE", "starting_structure": "a measured one from the Crystallography Open Database"}, "values": {"electronic_permittivity": null, "static_permittivity": null, "refractive_index": null, "birefringence": null, "lowest_optical_vibration_at_Γ_in_cm⁻¹": null, "highest_vibration_at_Γ_without_the_longitudinal_shift_in_cm⁻¹": null, "highest_vibration_at_Γ_with_the_longitudinal_shift_in_cm⁻¹": null}, "notes_on_the_results": {"notes": ["This tool's values are printed only as calculated, and are too unsure to count as results. In PBE the gap is only 0.05 eV, which is under the limit that we set for relying on the response to a field. The response to a field didn't converge with the k-points. Our DFT code puts the error of ε∞ at 36.", "Electronic permittivity ε∞, with the ions held: 13.43 in the plane of a and b and 15.48 along c, with a mean of 14.12. Well below the gap and above the vibrations, the mean gives a refractive index of 3.757, and the birefringence is 0.269, with the higher index for a field along c. In PBE, whose gaps are usually too narrow, the least direct gap is only 0.05 eV, so the index and the figures that follow from it may be too large. In our tests r²SCAN's ε∞ was 7% above measurement in GaAs, but 29% in Cu₂O, whose band edge has d states.", "Born charges in e, as means over directions: Ag +1.34, In +2.83, Te −2.08 (principal values −2.86, −1.79 and −1.60).", "Static permittivity, with the ions free and the cell held: 16.2 in the plane of a and b and 18.8 along c, with a mean of 17.0. Of the 2.93 that the ions add to the mean, 0.90 comes from the vibration at 151 cm⁻¹ (kinetic energy 52% Te and 48% In), 0.57 from that at 121 cm⁻¹ (57% Te and 38% Ag) and 0.53 from that at 152 cm⁻¹ (58% Te and 41% In). The lowest vibration that adds 0.1 or more is at 97 cm⁻¹ (69% Ag, 16% In and 14% Te), and adds 0.17. The polar vibrations' mean frequency, weighted by what each adds and taken over inverse squares, is 135 cm⁻¹. That leaves out those under 97 cm⁻¹, which together add only 0.05.", "Optical vibrations at Γ, without the longitudinal shift, in cm⁻¹: 30* (×2), 42*, 50, 51* (×2), 97* (×2), 110, 111, 113, 121*, 122, 123* (×2), 151* (×2), 152*, 153* (×2), 154. Those marked * are infrared-active. The lowest one's kinetic energy is 54% Ag and 37% Te, and the highest one's 53% In and 46% Te. With the field that a long polar wave brings, the highest frequency in any direction is 162 cm⁻¹."], "on_the_method": {"caveats": ["This tool's values are printed only as calculated, and are too unsure to count as results.", "In PBE, whose gaps are usually too narrow, the least direct gap is only 0.05 eV, so the index and the figures that follow from it may be too large."]}}, "run_times": {"this_calculation": ["Our DFT code, PBE DFPT Γ-point phonons, permittivity and Born charges with their ground state (8 atoms, 147 k-points, 320-point k-mesh for the field's response in a reduced basis): 5.1 min on 16 vCPUs (AMD EPYC).", "Our DFT code, PBE DFPT permittivity and Born charges with their ground state (8 atoms, 600 k-points, 720-point k-mesh for the field's response in a reduced basis): 5.2 min on 16 vCPUs (AMD EPYC).", "Together these used 2.7 vCPU-hours."]}}